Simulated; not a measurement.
{"formula": "InAl2P3", "space_group": "Cc", "property": "point defect", "of": {"defect": "interstitial H"}, "method": {"name": "HSE06 supercell at one k-point, with the atoms held where r²SCAN left them after a search in PBEsol, and corrected for its size", "program": "VASP 6.6.1, with our DFT code for the band gap and the permittivities, and pydefect 0.10.1 for the correction", "known_error": "Hydrogen's levels were 0.09 eV from measured ones on average in eight semiconductors."}, "notes": ["Charges from +1 to −1 were calculated, in a supercell of 48 atoms whose images lie 10.5 Å apart. There, at one mean-value k-point, away from Γ, VASP relaxed ten defect structures with PBEsol, and then, with r²SCAN, the best at each charge that the defect held. A relaxation stops, often at its first step in the second functional, once it is predicted to gain under 4 meV more in the first or 8 meV in the second, and that gain is counted. One that runs out of steps may have up to 50 meV left. The size correction (after Kumagai and Oba) uses a static permittivity of 10.4 to 10.5 by axis.", "Only its likeliest places were calculated, so a lower one may have been missed. Only the nearest neighbours are listed, so longer bonds may be left out.", "The remaining notes are on the crystal's structure and ground state.", "The gap in r²SCAN is typically 20 to 30% too narrow, by our tests."], "structure": {"cell": {"a": 6.87, "b": 11.917, "c": 6.865, "beta": 109.34}, "sites": [["In", "4a", 0, 0.0863, 0], ["Al", "4a", 0.0002, 0.4172, 1], ["Al", "4a", 0.0007, 0.2535, 0.5006], ["P", "4a", 0.1067, 0.4179, 0.3672], ["P", "4a", 0.1331, 0.2609, 0.869], ["P", "4a", 0.137, 0.093, 0.3906]], "relaxed_in": "r²SCAN", "starting_structure": "a calculated one from the Alexandria database"}, "values": {"host_band_gap_eV": 2.32, "stable_charges": [1, -1], "transition_levels": [{"charges": "+1/-1", "above_valence_band_eV": 1.38, "below_conduction_band_eV": 0.94}]}, "ground_state": {"method": "r²SCAN", "program": "our DFT code", "energy_above_hull_meV_per_atom": 3, "magnetic_order": "none"}, "notes_on_the_results": {"notes": ["VASP then ran HSE06 on four of the defect's structures and on the perfect cell, with the atoms held. Those are the states that were stable in r²SCAN or might become so, and the hybrid hasn't tested any other charge. The valence-band top is the perfect cell's highest level, moved by r²SCAN's step from its k-point to the true top, and the gap of 2.3 eV is HSE06's by our DFT code.", "As the Fermi level rises through the gap, the defect's charge goes from +1 to −1. (+1/−1) lies 1.38 eV above the valence-band top and 0.94 eV below the conduction-band bottom. It takes more than one electron at once (negative U), and there the charge 0 lies 0.56 eV higher.", "Counting from the valence-band top, the study from r²SCAN's energies, in the same gap, has (+1/−1) at 1.38 eV.", "At a charge of +1, it has 1 P at 1.40 Å. At a charge of −1, it has 2 Al at 1.80 to 2.05 Å."]}, "run_times": {"this_property": ["Our DFT code, r²SCAN single point (12 atoms, 36 k-points): 9 s on 4 vCPUs (Intel Xeon 6975P-C).", "Our DFT code, HSE06 single point (12 atoms, 36 k-points): 42 s on 16 vCPUs (AMD EPYC).", "Our DFT code, r²SCAN single point with band energies (12 atoms, 80 k-points, bands at 4 k-points): 13 s on 4 vCPUs (Intel Xeon Platinum 8375C).", "Our DFT code, r²SCAN DFPT Γ-point phonons, permittivity and Born charges with their ground state (12 atoms, 4×4×4 k-mesh, 6×6×6 k-mesh for the density and further k-points of its own for the field's response): 7 s on one H100 GPU.", "pydefect, finite-size charge corrections, 18 runs: 2 to 3 s each on 4 vCPUs, summing to 38 s.", "Its runs, timed or not, include those on the perfect crystal, and the semilocal search for the defect's structures."]}}